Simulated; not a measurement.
{"formula": "Ho3Os4Ge13", "space_group": "Pm-3n", "property": "electric field gradients and quadrupole couplings", "method": {"name": "r²SCAN", "program": "our DFT code", "known_error": "These runs use's own PAW data, which differ from the ground state's."}, "notes": ["The gradients are for atoms at rest. Vzz is the tensor's principal value of largest size. A coupling is the size of eQVzz/h, for the isotope's tabulated quadrupole moment Q (Stone, IAEA, INDC(NDS)-0833, 2021). A site's number counts its element's sites in the structure's order.", "Spin–orbit coupling is left out, which can move the gradients at and beside Os. In our tests it moved some heavy elements' by next to nothing, and Bi's in Bi₂Se₃ by over half.", "We haven't compared a gradient at Os with measurement, so the known error doesn't cover it.", "In our tests on five metals of lanthanides with 4f in the core, each relaxed in both codes, our DFT code's and VASP's gradients at atoms other than the lanthanide and Pt differed by up to a quarter, and small ones and their asymmetries by more.", "Any hyperfine field from the 4f moments of Ho is left out.", "The remaining notes are on the crystal's structure and ground state.", "Ho is calculated as trivalent, with its 4f electrons held in the core, so their moment and levels are left out. Its PAW file is pslibrary's, regenerated with an added f projector that was set by agreement with VASP.", "The ground state's values with spin–orbit coupling are our DFT code's without it, plus the changes that VASP finds in r²SCAN, since our DFT code can't add it with our PAW files that hold 4f electrons in the core."], "structure": {"cell": {"a": 9.004}, "sites": [["Ho", "6c", 0.25, 0, 0.5], ["Os", "8e", 0.25, 0.25, 0.25], ["Ge", "2a", 0, 0, 0], ["Ge", "24k", 0, 0.1438, 0.296]], "relaxed_in": "r²SCAN", "starting_structure": "a calculated one from the Materials Project"}, "values": {"sites": {"Ho": {"Vzz_1e21_V_per_m2": null}, "Os": {"Vzz_1e21_V_per_m2": 3.2, "asymmetry": 0.0, "Vzz_axis": "along ⟨111⟩", "isotope": "189Os", "quadrupole_coupling_size_MHz": 66.5, "highest_NQR_line_MHz": 33.2}, "Ge1": {"Vzz_1e21_V_per_m2": 0.0}, "Ge2": {"Vzz_1e21_V_per_m2": 19.7, "asymmetry": 0.78, "isotope": "73Ge", "quadrupole_coupling_size_MHz": 93.5, "highest_NQR_line_MHz": 14.8}}}, "ground_state": {"method": "r²SCAN", "program": "our DFT code", "energy_above_hull_meV_per_atom": 31, "magnetic_order_without_4f_moments": "none"}, "notes_on_the_results": {"notes": ["In 10²¹ V/m², Vzz comes out as +21.0 (asymmetry 0.00) at Ho. That isn't given as a value, since the 4f electrons are frozen as a round shell, which leaves out their own gradient.", "Among the atoms of Os, Vzz lies along 4 different directions.", "By Löwdin's projections in our DFT code, Os's d orbitals hold 7.23 electrons, and dxy + dx²−y² − (dxz + dyz)/2 − dz² is +0.15, with z along the axis of Vzz. These counts move charge from anions to cations, so they compare only between sites with like neighbours, and to about 0.03 electron. A positive imbalance makes Vzz more positive, but uneven p orbitals, which aren't counted, often outweigh it.", "At Ge2, a coarser mesh of k-points may change the gradient by up to a quarter, or by 0.04 × 10²¹ V/m² where it is small."]}, "run_times": {"this_property": ["Our DFT code, r²SCAN single point with electric field gradients (40 atoms, 128 k-points): 3.0 min on 4 vCPUs (Intel Xeon).", "Our DFT code, r²SCAN single point with electric field gradients on a coarser k-mesh as a check (40 atoms, 5×5×5 k-mesh): 2.2 min on 4 vCPUs (Intel Xeon).", "Our DFT code, r²SCAN single point (40 atoms, 128 k-points): 47 s on 16 vCPUs (Intel Xeon).", "Together these used 33 vCPU-minutes."]}}